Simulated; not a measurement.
{"formula": "Pb2VO2(SeO3)2Cl", "space_group": "P2_1", "property": "the band gap as a Kohn–Sham gap plus an explicit derivative discontinuity", "method": {"name": "the GLLB-SC potential, starting from the crystal as relaxed in r²SCAN", "program": "GPAW 26.7.0", "run_in": "GLLB-SC", "in_general": "Kuisma and colleagues' potential (2010) models exact exchange, and jumps when an electron is added. It runs self-consistently on the ground state's structure, in any antiferromagnetic order, without spin–orbit coupling. Against measured gaps (Tran and Blaha's list, 2017), at measured cells, ours err by 0.35 eV without bias for 29 common s–p semiconductors. They average 0.8 eV too high for 19 wide-gap insulators, and 0.9 too low for four copper(I) compounds. GPAW gives the levels and the discontinuity, and our own scripts find the band edges. Any check in JDFTx uses pseudopotentials from an atomic solver of our own, since it can't read GPAW's files."}, "structure": {"cell": {"a": 8.404, "b": 5.297, "c": 10.774, "beta": 112.11}, "sites": [["Pb", "2a", 0.1771, 0, 0.1862], ["Pb", "2a", 0.2982, 0.4585, 0.5028], ["V", "2a", 0.3517, 0.4724, 0.94], ["Se", "2a", 0.1265, 0.963, 0.8052], ["Se", "2a", 0.4897, 0.4534, 0.2737], ["Cl", "2a", 0.1212, 0.9408, 0.4424], ["O", "2a", 0.0864, 0.4136, 0.2555], ["O", "2a", 0.1352, 0.2333, 0.8939], ["O", "2a", 0.1843, 0.7366, 0.934], ["O", "2a", 0.3268, 0.3848, 0.127], ["O", "2a", 0.3341, 0.5108, 0.7862], ["O", "2a", 0.4188, 0.709, 0.334], ["O", "2a", 0.4409, 0.2278, 0.3698], ["O", "2a", 0.4734, 0.1547, 0.969]], "relaxed_in": "r²SCAN", "starting_structure": "a measured one from the Crystallography Open Database"}, "values": {"band_gap_in_GLLB-SC_in_eV": 2.1, "excess_of_the_least_direct_gap_over_the_band_gap_in_GLLB-SC_in_eV": 0.13}, "notes_on_the_results": {"notes": ["Band gap in GLLB-SC, by GPAW, on the structure that r²SCAN gave: 2.10 eV, indirect, from a point near k = (0.07, 0.42, −0.35) to Γ. The least direct gap is 2.23 eV, at the zone-boundary point k = (0, 0, 0.5). Here k is in the reciprocal axes of the conventional cell.", "The Kohn–Sham levels lie 1.66 eV apart, and the derivative discontinuity raises the empty ones by 0.44 eV.", "Band gap in r²SCAN itself, by our DFT code in the ground state: 1.60 eV, indirect, from a point near k = (0, 0.36, 0.5) to Γ."]}, "run_times": {"this_calculation": ["GPAW, GLLB-SC ground state and band-edge search (28 atoms, 24 k-points): 22 min on 16 vCPUs (AMD EPYC)."]}}